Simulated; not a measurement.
{"formula": "MgRhF6", "space_group": "P312", "property": "electric field gradients and quadrupole couplings", "method": {"name": "r²SCAN", "program": "dft", "known_error": "In our tests on 74 crystals, none a known magnet or with a U, 83 quadrupole couplings lay typically 10% from the measured ones, but small ones can be far off, and in four salts with nearly degenerate d orbitals Fe's Mössbauer splittings were mostly 1.6 to 3 times too large."}, "notes": ["The gradients are for atoms at rest. Vzz is the tensor's principal value of largest size. A coupling is the size of eQVzz/h, for the isotope's tabulated quadrupole moment Q (Stone, IAEA, INDC(NDS)-0833, 2021).", "The gradients are those of the magnetic state, whose order, uneven filling of the orbitals or slight distortion can give a site a gradient or an asymmetry that the structure's symmetry forbids. Where it makes a site's atoms differ, the largest is given. An NQR line leaves out the hyperfine field of that order, which would split it.", "The remaining notes are on the crystal's structure and ground state.", "r²SCAN can choose the wrong magnetic order, or give one to a crystal that really has none."], "caution": "The crystal's structure or ground state is in some doubt; see the notes after the results.", "structure": {"cell": {"a": 4.826, "c": 4.605}, "sites": [["Mg", "1a", 0, 0, 0], ["Rh", "1d", "1/3", "2/3", 0.5], ["F", "6l", 0.0154, 0.344, 0.2537]], "relaxed_in": "r²SCAN", "starting_structure": "a calculated one from the Alexandria database"}, "values": {"sites": {"Mg": {"Vzz_1e21_V_per_m2": -0.32, "asymmetry": 0.0, "Vzz_axis": "along c", "isotope": "25Mg", "quadrupole_coupling_size_MHz": 1.56, "highest_NQR_line_MHz": 0.467}, "Rh": {"Vzz_1e21_V_per_m2": 24.4, "asymmetry": 0.0}, "F": {"Vzz_1e21_V_per_m2": 17.4, "asymmetry": 0.16}}}, "ground_state": {"method": "r²SCAN", "program": "dft", "energy_above_hull_meV_per_atom": 15, "magnetic_order": "antiferromagnetic"}, "notes_on_the_results": {"notes": ["The remaining notes are on the crystal's structure and ground state.", "The crystal lies 15 meV per atom above another structure of this formula, one from the Materials Project in space group R-3.", "Without a U, the gap in r²SCAN of a compound with moments on an open d shell can be several times too narrow.", "The ground state leaves out spin–orbit coupling, which is strong on Rh, and can change or remove the moments, and with them the order and any gap."]}, "run_times": {"this_property": ["r²SCAN single point with electric field gradients (16 atoms, 256 k-points, spin-polarised): 12 s on 16 vCPUs (AMD EPYC)."]}}